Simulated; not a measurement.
{"formula": "Ba4PtHgI2", "space_group": "P2/m", "property": "magnetic ground state among collinear orders", "method": {"name": "r²SCAN+rVV10", "program": "dft", "known_error": "On metals with no moment on V to Ni or in an f shell in our tests, it told rightly whether a magnet has a net moment or is an antiferromagnet in 4 of 7, gave moments to 7 of 18 that have no magnetic order, and made weak magnets' moments several times too large. Its competing phases and elements may have used any of our builds. Put on one zero, their energies agreed within 0.13 meV per atom in nine of ten, but about one magnetic run in fifty ended in another state."}, "notes": ["The moments are spins alone, and a site's is that within a sphere whose radius is about 0.4 of its atom's shortest bond.", "A label such as Ba2 counts that element's sites, in the structure's order.", "The values with spin–orbit coupling rest on a further run, with no atom moved and the spins started along c. All the others leave it out."], "caution": "Some of these results are doubtful; see the notes after them.", "structure": {"cell": {"a": 8.149, "b": 4.64, "c": 9.062, "beta": 107.22}, "sites": [["Ba", "2m", 0.2428, 0, 0.7902], ["Ba", "2n", 0.2233, 0.5, 0.2062], ["Pt", "1a", 0, 0, 0], ["Hg", "1e", 0.5, 0.5, 0], ["I", "1f", 0, 0.5, 0.5], ["I", "1g", 0.5, 0, 0.5]], "relaxed_in": "r²SCAN+rVV10", "starting_structure": "a calculated one from the Alexandria database"}, "values": {"magnetic_order": "antiferromagnetic", "kind_of_order_is_decided_in_this_method": true, "net_moment_μB_per_formula_unit": 0.0, "site_moments_μB": {"Ba2": [0.03, -0.03], "Hg": [0.24, -0.24]}, "with_spin_orbit": {"sizes_of_spin_moments_μB": {"Hg": 0.14}}, "without_it_on_the_same_k_points": {"sizes_of_spin_moments_μB": {"Hg": 0.25}}, "list_of_orders": [{"order": "the ground state's order (spins opposed in all of the Hg–Hg pairs at 4.63 Å, all at 8.10 Å and none at 9.11 Å)", "energy_meV_per_magnetic_atom": -30}, {"order": "spins opposed in all of the Hg–Hg pairs at 4.63 Å, all at 8.10 Å and all at 9.11 Å", "energy_meV_per_magnetic_atom": -29}, {"order": "spins opposed in all of the Hg–Hg pairs at 4.63 Å, none at 8.10 Å and all at 9.11 Å", "energy_meV_per_magnetic_atom": -23}, {"order": "spins opposed in all of the Hg–Hg pairs at 4.63 Å, none at 8.10 Å and none at 9.11 Å", "energy_meV_per_magnetic_atom": -19.8}, {"order": "weak moments (0.1 μB on Hg)", "energy_meV_per_magnetic_atom": 0}]}, "ground_state": {"method": "r²SCAN+rVV10", "program": "dft", "energy_above_hull_meV_per_atom": 19}, "notes_on_the_results": {"notes": ["By their coarse meshes of k-points, the list's energies can be several meV off.", "Spins are opposed in all of the Hg–Hg pairs at 4.64 Å. The spins form alternating (110) layers, 4.0 Å apart. Only some starts reach its moments, and DFT often gives such a metal moments that the real one lacks, so this one's may not be real.", "This is the lowest state found from nine collinear starts. The list's distances and energies, per Hg, are from rougher runs with fewer k-points, on the structure relaxed from parallel spins. With the two compared states relaxed and with the full k-points, this state lies 35 meV per Hg below parallel spins. The list leaves out the state without moments, which lies at +6.4."]}}